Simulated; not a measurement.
{"material": "perovskite CaTiO₃, as a (111) film at +2% biaxial strain", "wanted": "its permittivity, soft modes and gap, as a capacitor's dielectric", "series": ["perovskite ATiO₃, as a (111) film at +2% biaxial strain: A changes", "perovskite CaTiO₃, as a (hkl) film at +2% biaxial strain: the film's plane changes", "perovskite CaTiO₃, as a (111) film under biaxial strain: the strain changes", "perovskite CaMO₃, as a (111) film at +2% biaxial strain: M changes"], "method": "Plane-wave PAW DFT in VASP 6.6.1 (a patched build, r10), at 0 K and without spin, in a neutral periodic cell, Ca₄Ti₄O₁₂. It has a cutoff of 600 eV, mostly the GW potentials, a correction for Pulay stress, and 16 k-points, moved a quarter of a step off Γ. The learned potential PET-MAD searched for distortions from 33 shaken starts, and PBEsol relaxed its lowest minimum. Each functional relaxed the atoms and the lattice itself, and went on downhill wherever a vibration at Γ was unstable, alone or with a strain, whose stiffness was taken from the learned potential. So only distortions with this cell's period were tried. The film is a bulk cell with no surfaces, which can stretch and shear out of its plane. Its strain is counted from the stress-free cell's lattice in the same functional, made cubic at its own volume, and is positive in tension. Force constants are by central differences: along all 57 directions in PBEsol, and along the soft and polar ones (11 in r²SCAN+rVV10 and 15 in the LDA) in the others, with PBEsol's between the rest. Optical permittivities and Born charges are by perturbation theory, which VASP doesn't have for meta-GGAs. So each permittivity that is labelled r²SCAN+rVV10 has that functional's structure and forces, but PBEsol's optical part and Born charges on that structure. For fields of 1 MV/cm, the atoms are relaxed at fixed strain under the field's forces on their zero-field Born charges, with the symmetry that the field leaves. Gaps are on a finer mesh through Γ. A hybrid's is for the r²SCAN+rVV10 structure, as PBEsol's gap there plus the hybrid's change from it on a coarse mesh. The dielectric-dependent hybrid is PBE0 with its share of exact exchange set to 1 over PBEsol's mean optical permittivity there.", "definitions": "Permittivities are relative and at fixed strain, for one domain with classical ions at 0 K, and have no part from moving walls, hopping defects or carriers. a, b and c are the conventional axes of the ideal perovskite structure, as this cell deforms them. Where it shears them, values along a, b and c are along the three perpendicular directions that lie nearest to them. A mean is a third of the trace. A numerical range is for every force constant being 0.1 eV/Å² stiffer or softer, and a permittivity is given as over a value where a direction that carries a dipole is too flat to resolve. The permittivity between two fields is the change in electric displacement over the change in field, each applied to the relaxed cell. An axis's soft mode is the lowest transverse vibration that gives at least a tenth of the ions' permittivity along it, or else the one that gives most. Where several give about a tenth, a slight change in the forces can change which that is. Even with no strain, a film's plane can split equal vibrations, and so their share. A negative frequency is an imaginary one. A polar distortion is one that allows a polarisation which the ions on their ideal sites wouldn't, and may be only a dopant's off-centring. Shifts are from the nearest ideal sites, less the anions' mean shift. Their polarisation has no part from the electrons, and includes that of the atoms that move around a dopant or vacancy, which isn't ferroelectricity. Space groups hold within 0.012 Å, and coordinations are Hoppe's effective ones. A cell's framework is the bonds of the cations on Ti's sites, up to 1.3 times each one's mean length. The cell counts as its phase while it keeps most of the ideal framework's bonds, gains few others, and keeps roughly its shape, so it may be tilted, distorted, or rebuilt around a dopant.", "known_errors": ["Against measurements, where the first method is judged by marks that were set beforehand. In these checks alone, a cell with any polar distortion counts as having a 1/ε of 0, since none of the measured crystals is ferroelectric.", "1/ε of titanates and KTaO₃ at room temperature, in r²SCAN+rVV10, PBEsol and the LDA: 5 values are off by a mean 46%, 61% and 32%, or with signs −43%, −61% and −12% (mark 20%). That misses. Scored again afterwards, with each polar cell's own permittivity: 5 values are off by a mean 36%, 42% and 32%, or with signs −33%, −41% and −12%.", "1/ε of rutile, titanates and BaZrO₃ under 50 K, in r²SCAN+rVV10, PBEsol and the LDA: 6 values are off by a mean 32%, 49% and 31%, or with signs −27%, −49% and −2.7% (mark 20%). That misses.", "1/ε between undoped oxides or their axes, in r²SCAN+rVV10, PBEsol and the LDA: 20 changes are off by 23%, 24% and 26% of their mean size (mark 50%); the sign is right in 20, 20 and 20 of 20 (mark 80%). That passes. Scored again afterwards, with each polar cell's own permittivity: 20 changes are off by 24%, 26% and 26% of their mean size; the sign is right in 20, 19 and 20 of 20.", "Whether a crystal, alloy or strained film is ferroelectric when cold, in r²SCAN+rVV10, PBEsol and the LDA: it's right in 17, 15 and 17 of 19 (mark 80%). That passes.", "Anatase's soft mode under strain, with no measurement on strained rutile, in r²SCAN+rVV10, PBEsol and the LDA: 3 changes are off by 113%, 121% and 62% of their mean size (mark 50%); the sign is right in 3, 3 and 3 of 3 (mark 100%). That misses.", "SrTiO₃'s permittivity between ±1 MV/cm at room temperature, from a fit that is probably extrapolated, and which of two directions in rutile a field lowers more, in r²SCAN+rVV10, PBEsol and the LDA: 1 value is off by 39%, 54% and 17%, or with signs 39%, 54% and 17% (mark 30%); the sign is right in 1, 1 and 1 of 1 (mark 100%). That misses.", "Undoped oxides' soft modes at room temperature, in r²SCAN+rVV10, PBEsol and the LDA: 11 values are off by a mean 17%, 27% and 15%, or with signs −14%, −27% and −9% (mark 15%). That misses.", "Lattice constants from rutile to RuO₂, IrO₂ and SnO₂, in r²SCAN+rVV10, PBEsol and the LDA: 6 changes are off by 10%, 17% and 16% of their mean size (mark 20%); the sign is right in 6, 6 and 6 of 6 (mark 100%). That passes.", "Undoped oxides' lattice constants at room temperature, in r²SCAN+rVV10, PBEsol and the LDA: 12 values are off by a mean 0.2%, 0.3% and 1.2%, or with signs −0.2%, −0.3% and −1.2% (mark 0.5%). That passes.", "Undoped oxides' optical permittivity, which for the first method is PBEsol's on its structure, in r²SCAN+rVV10, PBEsol and the LDA: 7 values are off by a mean 15%, 16% and 15%, or with signs 15%, 16% and 15% (mark 10%). That misses.", "Undoped oxides' gaps, mostly optical ones, in HSE06, the dielectric-dependent hybrid, r²SCAN+rVV10, PBEsol and the LDA: 18 values are off by a mean 8%, 6%, 29%, 42% and 40%, or with signs −2.6%, 3.0%, −29%, −42% and −40% (mark 10%); 11 changes are off by 38%, 20%, 38%, 48% and 43% of their mean size (mark 50%); the sign is right in 10, 11, 10, 9 and 10 of 11 (mark 80%). That passes.", "Undoped CaTiO₃'s permittivity in r²SCAN+rVV10 is about 290 to 590 along its axes, against a measured 170 at room temperature (quoted by Železný and others).", "A ferroelectric cell's permittivity is that of one frozen domain. So a dopant or strain that makes it more polar can lower it here, and yet raise it at room temperature, by bringing the Curie point nearer. No such permittivity has a check against measurements.", "A finer k-mesh moved a soft mode's force constant by up to 0.1 eV/Å² in rutile, anatase and SrTiO₃, which is about 3% of a permittivity of 100, and 30% of one of 1,000. Equivalent axes can differ by as much. Four cases were repeated whole on finer meshes, which moved their gaps by under 1%.", "In the first 63 repeats in Quantum ESPRESSO, with other potentials, PBEsol's 1/ε differed by a median 3%. Soft crystals differed more: KTaO₃'s permittivity was about 330 here and 2,500 there, and BaO's 109 and 75.", "The learned potential slightly favours polar forms. Of the first 135 cells that were searched again from another seed, two ended lower, by 1 and 4 meV per formula unit. "], "doubts": ["Some of these results are doubtful; see the notes after them."], "static_permittivity_normal_to_the_film": {"r²SCAN+rVV10": 202, "PBEsol": 205, "LDA": 232}, "static_permittivity_along_a_b_c": {"r²SCAN+rVV10": [257, 257, 100], "PBEsol": [244, 244, 88.4], "LDA": [256, 256, 218]}, "mean_static_permittivity": {"r²SCAN+rVV10": 205, "PBEsol": 192, "LDA": 243}, "principal_static_permittivities": {"r²SCAN+rVV10": [97.1, 227, 290], "PBEsol": [85.2, 235, 256], "LDA": [207, 233, 289]}, "optical_permittivity_along_a_b_c": {"PBEsol on the r²SCAN+rVV10 structure": [6.16, 6.16, 6.0], "PBEsol": [6.12, 6.12, 5.93], "LDA": [6.32, 6.32, 6.22]}, "normal to the film": {"static_permittivity's_numerical_range": {"r²SCAN+rVV10": [184, 226], "PBEsol": [184, 233], "LDA": [212, 255]}, "permittivity_between_fields_of_±1_MV_per_cm": {"r²SCAN+rVV10": 280, "PBEsol": 304, "LDA": 214}, "polarisation_gained_in_each_field_uC_per_cm2": {"r²SCAN+rVV10": [24.89, 24.53], "PBEsol": [26.79, 26.9], "LDA": [17.48, 20.27]}, "energy_stored_in_each_field_J_per_cm3": {"r²SCAN+rVV10": [11.09, 11.38], "PBEsol": [12.13, 11.85], "LDA": [7.28, 7.37]}}, "soft_mode_along_a_b_c_per_cm": {"r²SCAN+rVV10": [79, 79, 119], "PBEsol": [75, 75, 118], "LDA": [88, 88, 88]}, "its_share_of_the_ions'_permittivity": {"r²SCAN+rVV10": [0.3, 0.3, 0.2], "PBEsol": [0.34, 0.34, 0.25], "LDA": [0.25, 0.25, 0.38]}, "the_cell's_lowest_and_highest_optical_vibration_per_cm": {"PBEsol": [75, 781]}, "gap_eV": {"r²SCAN+rVV10": 2.93, "PBEsol": 2.56, "LDA": 2.39, "HSE06": 4.1, "dielectric-dependent hybrid": 4.04}, "dielectric-dependent_hybrid's_share_of_exact_exchange": 0.164, "space_group": {"r²SCAN+rVV10": "Pc, with a polar distortion", "PBEsol": "Pc, with a polar distortion", "LDA": "Pc, with a polar distortion"}, "a_b_c_A": {"r²SCAN+rVV10": [3.833, 3.833, 3.855], "PBEsol": [3.826, 3.826, 3.852], "LDA": [3.789, 3.789, 3.808]}, "angles_deg": {"r²SCAN+rVV10": [91.2, 91.2, 91.6], "PBEsol": [91.2, 91.2, 91.6], "LDA": [91.3, 91.3, 91.6]}, "volume_per_formula_unit_A3": {"r²SCAN+rVV10": 56.6, "PBEsol": 56.35, "LDA": 54.6}, "mean_polar_shift_of_Ti_along_a_b_c_A": {"r²SCAN+rVV10": [-0.038, -0.038, 0.076], "PBEsol": [-0.041, -0.041, 0.086], "LDA": [-0.017, -0.017, 0.045]}, "polarisation_of_the_ions'_shifts_by_formal_charges_uC_per_cm2": {"r²SCAN+rVV10": 13.5, "PBEsol": 14.9, "LDA": 7.5}, "mean_angle_at_the_anions_that_join_octahedra_deg": {"r²SCAN+rVV10": 154.4, "PBEsol": 153.8, "LDA": 153.4}, "as_a_film": {"normal_along_a_b_c": [0.58, 0.58, 0.57], "mean_stress_in_the_plane_GPa": {"r²SCAN+rVV10": 5.6, "PBEsol": 5.0, "LDA": 5.8}, "energy_over_the_stress-free_cell_meV_per_formula_unit": {"r²SCAN+rVV10": 39.0, "PBEsol": 34.2, "LDA": 39.0}}, "what_explains_them_in_r²SCAN+rVV10": {"by_element": {"Ca": {"mean_bond_A": 2.481, "shortest_bond_A": 2.322, "coordination": 7.7, "largest_shift_A": 0.27, "mean_PBEsol_born_charge_along_a_b_c_e": [2.45, 2.45, 2.43]}, "Ti": {"mean_bond_A": 1.959, "shortest_bond_A": 1.888, "coordination": 5.8, "largest_shift_A": 0.1, "mean_PBEsol_born_charge_along_a_b_c_e": [6.75, 6.75, 6.52]}, "O": {"largest_shift_A": 0.45, "mean_PBEsol_born_charge_along_a_b_c_e": [-3.07, -3.07, -2.99]}}, "framework's_bonds": {"ideal": 24, "lost": 0, "new": 0}, "valence_edge": {"over_the_mean_potential_at_the_oxygen_cores_eV": 121.84, "elements'_shares": {"O": 0.95}}, "conduction_edge": {"over_the_mean_potential_at_the_oxygen_cores_eV": 124.77, "elements'_shares": {"Ti": 0.93, "O": 0.05}}}, "changes": {"from": "perovskite CaTiO₃, as a (111) film at 0% biaxial strain", "1000 over the static permittivity normal to the film": {"r²SCAN+rVV10": 3.4, "PBEsol": 1.3, "LDA": -0.7, "methods_agree_on_the_sign": "no"}, "1000 over the mean static permittivity": {"r²SCAN+rVV10": 4.5, "PBEsol": 1.7, "LDA": 0.0, "methods_agree_on_the_sign": "too close to tell"}, "the permittivity between fields of ±1 MV/cm normal to the film": {"r²SCAN+rVV10": 60.0, "PBEsol": 59.0, "LDA": 55.0, "methods_agree_on_the_sign": "yes"}, "the gap, in eV": {"r²SCAN+rVV10": 0.13, "PBEsol": 0.1, "LDA": 0.01, "HSE06": 0.17, "dielectric-dependent hybrid": 0.21, "methods_agree_on_the_sign": "too close to tell"}}, "second_code": {"method": "PBEsol in Quantum ESPRESSO 7.5, with PseudoDojo's norm-conserving potentials at 100 Ry, on VASP's PBEsol structure and k-points. It has its own optical permittivity, Born charges and forces, with the ions free only along VASP's responses to fields. A negative inverse means that this structure is unstable there.", "1000_over_each_principal_static_permittivity": {"VASP": [3.9, 4.3, 11.7], "Quantum ESPRESSO": [4.3, 4.7, 12.0]}, "mean_optical_permittivity": {"VASP": 6.06, "Quantum ESPRESSO": 5.99}, "its_pressure_less_VASP's_GPa": -0.3}, "r²SCAN+rVV10_structure": {"cell_A": [[3.78, 3.78, -0.06], [3.885, -3.885, 0.0], [0.104, 0.104, -7.71]], "fractional_positions": {"Ca": "0.9872 0.0452 0.4954; 0.0084 0.9570 0.9999; 0.5084 0.5430 0.4999; 0.4872 0.4548 0.9954", "Ti": "0.9961 0.5060 0.7422; 0.9901 0.4976 0.2442; 0.4901 0.0024 0.7442; 0.4961 0.9940 0.2422", "O": "0.0788 0.4800 0.5031; 0.9256 0.5189 0.0043; 0.2130 0.2104 0.7941; 0.4256 0.9811 0.5043; 0.2114 0.2085 0.2127; 0.5788 0.0200 0.0031; 0.2936 0.7101 0.7919; 0.2956 0.7100 0.2121; 0.7114 0.2915 0.7127; 0.7956 0.7900 0.7121; 0.7130 0.2896 0.2941; 0.7936 0.7899 0.2919"}}, "notes_on_the_results": {"doubts": ["In r²SCAN+rVV10 and PBEsol a field of 1 MV/cm seems to switch the cell to another polarisation or form, which may even lie slightly lower, so the permittivity between the fields includes that jump, and may not be reversible.", "In r²SCAN+rVV10, PBEsol and the LDA the cell is polar, so its permittivity may be a frozen ferroelectric's, and far from that at room temperature."]}, "run_times": ["a search with the learned potential PET-MAD, 2 runs (20 atoms): 74 to 93 s each on 16 vCPUs (AMD EPYC, Intel Xeon).", "PBEsol permittivity and Born charges by perturbation theory in Quantum ESPRESSO (20 atoms): 1,788 s on 16 vCPUs (AMD EPYC).", "PBEsol forces on displaced atoms in Quantum ESPRESSO, 3 runs (20 atoms): 423 to 637 s each on 16 vCPUs (AMD EPYC)."]}